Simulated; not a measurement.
{"material": "amorphous Si₄₁Mg₃₁Al₂₈ oxide", "nominal_atomic_percent": {"Al": 10.98, "Mg": 12.16, "O": 60.78, "Si": 16.08}, "how_its_cells_were_made": "The learned potential PET-MAD-S 1.6 cooled 6 melts of about 100 atoms (starting temperature 3700 to 4200 K) at 80 to 92 K/ps, with its pressure corrected to DFT's, to 45% of their starting temperature, and then to 300 K in a few ps. VASP, in r²SCAN+rVV10 without spin, then relaxed each glass's atoms and volume at 0 K. Springs kept the hot anions from pairing. So fast a quench leaves more disorder than a real glass has, and the composition may really crystallise or unmix.", "cell": "Number 6 of 6. One cell's values scatter about the glass's.", "atoms_in_the_cell": {"Al": 12, "Mg": 12, "O": 62, "Si": 16}, "structure": {"method": "A learned potential's quench, last relaxed in r²SCAN+rVV10 by our DFT code.", "cubic_cell_side_angstrom": 10.565, "positions_angstrom": {"Al": [[0.27, 2.15, 8.06], [3.42, 8.74, 8.24], [2.85, 9.12, 4.76], [8.49, 10.47, 9.12], [4.94, 0.73, 5.48], [4.54, 9.5, 2.66], [8.92, 8.09, 7.31], [9.14, 1.92, 0.65], [2.86, 3.73, 2.75], [2.47, 4.3, 7.3], [3.58, 10.49, 0.38], [1.96, 1.95, 5.43]], "Mg": [[1.19, 0.97, 2.82], [9.56, 9.47, 1.69], [5.59, 3.11, 0.16], [8.14, 2.94, 8.01], [7.63, 9.38, 4.01], [3.91, 1.34, 8.14], [6.94, 8.17, 1.12], [1.55, 7.36, 6.89], [0.04, 9.09, 4.75], [2.44, 7.5, 2.05], [9.0, 5.41, 5.86], [1.4, 5.42, 0.36]], "O": [[2.41, 5.31, 3.43], [4.16, 10.32, 4.15], [5.89, 2.16, 5.22], [8.0, 5.6, 10.47], [7.98, 9.76, 7.55], [6.02, 8.35, 3.06], [9.43, 8.1, 3.41], [2.33, 2.48, 3.78], [6.75, 4.23, 4.0], [3.88, 2.22, 10.04], [10.37, 6.14, 9.84], [2.34, 1.04, 1.05], [10.09, 0.78, 1.59], [5.55, 0.48, 7.39], [3.1, 8.77, 6.47], [10.24, 6.26, 7.19], [6.37, 9.95, 5.37], [10.41, 5.67, 4.31], [3.72, 10.17, 9.24], [7.63, 9.97, 2.11], [9.01, 1.57, 9.43], [7.88, 7.17, 6.13], [6.4, 3.3, 8.85], [8.3, 7.41, 8.74], [5.47, 6.77, 5.28], [7.28, 1.81, 0.91], [8.85, 7.91, 0.73], [2.12, 5.49, 6.05], [0.61, 6.67, 1.93], [1.66, 8.49, 8.59], [1.04, 0.51, 7.84], [7.81, 3.92, 6.27], [3.28, 9.16, 1.47], [9.07, 10.28, 4.92], [3.9, 7.15, 8.74], [10.47, 8.83, 6.82], [3.68, 7.87, 3.65], [9.37, 1.68, 6.9], [9.96, 9.55, 9.31], [6.74, 4.22, 1.46], [4.12, 3.86, 7.57], [1.22, 2.47, 9.57], [5.22, 0.11, 1.36], [9.37, 3.61, 1.03], [5.2, 5.9, 2.82], [6.11, 5.68, 7.57], [2.12, 3.67, 1.12], [1.43, 7.53, 4.83], [8.43, 2.2, 4.45], [0.39, 1.41, 4.83], [7.17, 10.06, 10.21], [8.64, 5.73, 2.46], [4.57, 3.44, 2.37], [1.45, 2.96, 6.82], [5.47, 7.43, 0.32], [1.55, 9.83, 3.8], [4.87, 5.02, 9.86], [3.38, 1.23, 6.18], [9.88, 3.87, 8.3], [5.85, 8.34, 7.38], [1.65, 5.11, 8.65], [3.03, 6.39, 0.58]], "Si": [[4.33, 6.58, 10.19], [9.44, 1.24, 5.32], [5.13, 7.16, 3.78], [6.82, 0.29, 1.02], [9.92, 6.61, 2.94], [6.3, 6.96, 6.65], [5.78, 4.4, 2.76], [0.57, 9.61, 8.2], [0.05, 5.28, 8.44], [5.38, 4.48, 8.39], [1.52, 5.92, 4.61], [8.9, 6.88, 10.09], [7.18, 3.06, 5.05], [6.45, 9.81, 6.97], [8.27, 4.73, 1.23], [2.36, 2.39, 0.1]]}}, "density": {"method": "The volume that VASP's r²SCAN+rVV10 gave after the learned potential's quench.", "known_error": "It was 4% from the measured density (root mean square) in 45 oxide glasses and dense films.", "g_per_cm3": 2.9}, "thermal_conductivity": {"method": "Calculated by the harmonic theory of Allen and Feldman, in r²SCAN+rVV10 without spin, by our plane-wave PAW DFT code. That relaxed the cell's atoms again at its volume, to 0.003 eV/Å, and found its force constants by perturbation theory, at 500 eV and Γ. They were interpolated to 4×4×4 wavevectors, with the long-ranged forces of the Born charges. A mode's diffusivity sums its couplings to the others by the heat flux, and we gave that sum's delta function a Gaussian's standard deviation of 1.4 meV, which is four spacings of the lower half of the modes. The modes have Bose–Einstein statistics, and the structure is frozen at every temperature. Anharmonicity, the long free paths of sound waves, any electrons' heat and a film's interfaces are left out.", "known_error": "It usually reads low, and it failed its check on films. For about 55 bulk oxide glasses at room temperature, it gave a median 0.8 of the measured value, and 0.65 to 1.1 for eight in ten. About a quarter of those were measured as diffusivities, which we multiplied by our own heat capacities. For 19 oxide and nitride films the median was 0.8 too, but that range was 0.5 to 1.6, and it predicted the changes between one laboratory's films no better than assuming none. In–Zn and In–Ga–Zn oxides read 0.45 to 0.75, and no oxide of Hf or Zr could be checked. Other temperatures are nearly unchecked, and the cold values can be much lower still, as Si₃N₄'s was at 100 K.", "cautions": ["Some of these results are doubtful; see the notes after them."], "at_300_k_w_per_m_k": 1.2, "along_x_y_and_z_at_300_k_w_per_m_k": [1.15, 1.21, 1.24], "by_temperature_w_per_m_k": {"100 K": 0.542, "150 K": 0.802, "200 K": 0.983, "250 K": 1.11, "300 K": 1.2, "400 K": 1.31, "500 K": 1.38, "600 K": 1.42}, "notes_on_the_results": {"cautions": ["In this cell, some interpolated modes away from Γ are imaginary, and are left out."]}}, "dielectric_response": {"method": "Perturbation theory in r²SCAN+rVV10 by our DFT code, on a shifted 2×2×2 mesh, with the ions' part from the harmonic modes at Γ. One soft mode can dominate that part in a cell.", "known_error": "These weren't themselves checked against measurements. In 356 oxide cells both constants were a median 2% above those of a method in VASP, whose static constant erred by about 25% against measured oxides. That one was 1.6 to 1.8 times too high for five of nine films with much La or Zr, and only 0.4 to 0.6 of the four highest measured constants, those of Nb₂O₅, SrTa₂O₆, LaLuO₃ and a bismuth borate.", "electronic_dielectric_constant": 2.63, "static_dielectric_constant": 9.57, "mean_born_charges_e": {"Al": 2.76, "Mg": 2.08, "O": -1.74, "Si": 3.1}}, "run_times": ["r²SCAN+rVV10 relaxation, perturbation theory with a field and Allen–Feldman sums in our DFT code (102 atoms): 441 s on 16 vCPUs (AMD EPYC)."]}